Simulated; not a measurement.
{"formula": "Ca2Pt3InAl4", "space_group": "P-4m2", "property": "orbital make-up of the electronic states", "method": {"name": "r²SCAN, with Löwdin's projections of the states", "program": "our DFT code", "known_error": "In our tests on 61 crystals, our DFT code and VASP agreed within 0.05 eV on a centre and 1 point on a share nine times in ten, but another choice of orbitals often changes a share by 10 to 60% of itself, and typically moves a centre by 0.1 eV, or by 0.3 for an early metal's d and 0.7 for a metal's p."}, "notes": ["Our DFT code projects the states on free atoms' orbitals, made orthogonal by Löwdin's method, and our own script averages over energy, so counts and shares are approximate.", "A shell's centre is the mean energy of the middle 80% of its filled states, over all its element's atoms, and its marks are the means around their 10% and 90% points. Its count includes its share of the bonds, so a formally empty shell has one too.", "Energies are from the Fermi level, and states are counted down to −12 eV, or −17 for In 5s, In 5p and Al 3p. A shell may have gaps between its marks, so its centre is a mean and needn't be a level. Weight in a distant band can pull a mark far out, and the centre too.", "Densities of states are of both spins, and are converged to about 5%, except beside narrow peaks and in dips. Those at the Fermi level are averaged over about 0.1 eV, so beside a steep edge they take in its tail.", "The rest of the states lies in shells that aren't named, such as most elements' outer s, or in no orbital, as between the atoms. Most metals' empty p shells aren't projected on, so their neighbours' counts and shares take in part of that weight.", "The empty d shell of Ca is projected on for the shares, and not for the counts.", "The d shell of Ca is wide enough to take in part of the neighbours' states, so its weight at the Fermi level can be too high.", "These states are calculated without spin–orbit coupling, which would split In 5p and Pt 5d."], "structure": {"cell": {"a": 4.244, "c": 10.864}, "sites": [["Ca", "2g", 0, 0.5, 0.2573], ["Pt", "1a", 0, 0, 0], ["Pt", "2g", 0, 0.5, 0.6258], ["In", "1b", 0.5, 0.5, 0], ["Al", "1c", 0.5, 0.5, 0.5], ["Al", "1d", 0, 0, 0.5], ["Al", "2g", 0, 0.5, 0.8528]], "relaxed_in": "r²SCAN", "starting_structure": "a calculated one from the Alexandria database"}, "values": {"filled_shells": {"Pt 5d": {"electrons_per_atom": 9.1, "centre_eV": -3.78, "lower_mark_eV": -5.1, "upper_mark_eV": -2.3}, "In 5s": {"electrons_per_atom": 1.0, "centre_eV": -6.64, "lower_mark_eV": -9.2, "upper_mark_eV": -1.7}, "In 5p": {"electrons_per_atom": 2.5, "centre_eV": -3.54, "lower_mark_eV": -7.1, "upper_mark_eV": -0.6}, "Al 3p": {"electrons_per_atom": 2.3, "centre_eV": -3.32, "lower_mark_eV": -7.1, "upper_mark_eV": -0.4}}, "states_at_the_fermi_level_per_eV_per_atom": 0.45, "mean_states_per_eV_per_atom_in_ranges_from_the_fermi_level": {"−1.5 to 0 eV": 0.41, "−0.3 to 0 eV": 0.46, "0 to 0.3 eV": 0.47, "0 to 1.5 eV": 0.38}, "shares_at_the_fermi_level_percent": {"Al 3p": 43, "Ca 3d": 19, "Pt 5d": 17, "In 5p": 6, "In 5s": 1, "the rest": 14}, "states_at_the_fermi_level_per_eV_per_atom_of_its_element": {"Ca 3d": 0.43, "Pt 5d": 0.25, "In 5s": 0.044, "In 5p": 0.27, "Al 3p": 0.49}}, "ground_state": {"method": "r²SCAN", "program": "our DFT code", "energy_above_hull_meV_per_atom": 91, "magnetic_order": "none"}, "notes_on_the_results": {"notes": ["Within 1.5 eV of the Fermi level the density of states, per eV and atom and averaged over about 0.1 eV, is highest (0.48) at +0.20 eV. Within 1.5 eV of the Fermi level it is lowest (0.26) at +1.30 eV."]}, "run_times": {"this_property": ["Our DFT code, r²SCAN single point with density of states, 2 runs (10 atoms, 324 k-points, 1,536-point k-mesh for the density of states): 24 to 29 s each on 16 vCPUs (AMD EPYC).", "Of these, the runs added for the analysis of the shells (methods run: r²SCAN) used 6.4 vCPU-minutes.", "Of these, the runs added for the analysis of the Fermi level (methods run: r²SCAN) used 7.7 vCPU-minutes.", "A calculation may also rest on runs that weren't added for it."]}}